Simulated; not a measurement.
{"formula": "C6H14Mn2N2O10P2", "space_group": "P2_1/c", "property": "orbital make-up of the electronic states", "method": {"name": "r²SCAN+rVV10, with Löwdin's projections of the states", "program": "our DFT code", "known_error": "In our tests on 61 crystals, our DFT code and VASP agreed within 0.05 eV on a centre and 1 point on a share nine times in ten, but another choice of orbitals often changes a share by 10 to 60% of itself, and typically moves a centre by 0.1 eV, or by 0.3 for an early metal's d and 0.7 for a metal's p."}, "notes": ["Our DFT code projects the states on free atoms' orbitals, made orthogonal by Löwdin's method, and our own script averages over energy, so counts and shares are approximate.", "A shell's centre is the mean energy of the middle 80% of its filled states, over all its element's atoms, and its marks are the means around their 10% and 90% points. Its count includes its share of the bonds, so a formally empty shell has one too.", "Energies are from the valence-band top, and states are counted down to −12 eV. A shell may have gaps between its marks, so its centre is a mean and needn't be a level. Weight in a distant band can pull a mark far out, and the centre too.", "The shares of the highest filled and the lowest empty state are means over any states that are degenerate with them. Those within 0.3 eV can differ, since a flatter band nearby can outweigh that state.", "The rest of the states lies in shells that aren't named, such as most elements' outer s, or in no orbital, as between the atoms. Most metals' empty p shells aren't projected on, so their neighbours' counts and shares take in part of that weight.", "The remaining notes are on the crystal's structure and ground state.", "Without a U, the gap in r²SCAN+rVV10 of a compound with moments on an open d shell can be several times too narrow.", "r²SCAN+rVV10 can choose the wrong magnetic order, or give one to a crystal that really has none."], "caution": "Some of these results are doubtful; see the notes after them.", "structure": {"cell": {"a": 6.007, "b": 10.63, "c": 10.313, "beta": 99.07}, "sites": [["N", "4e", 0.2057, 0.0697, 0.0118], ["H", "4e", 0.0504, 0.1958, 0.1254], ["H", "4e", 0.0856, 0.6799, 0.5387], ["H", "4e", 0.0671, 0.0188, 0.8202], ["H", "4e", 0.2981, 0.0325, 0.0985], ["H", "4e", 0.3062, 0.5692, 0.3868], ["H", "4e", 0.3036, 0.137, 0.9744], ["H", "4e", 0.26, 0.7151, 0.7693], ["Mn", "4e", 0.3843, 0.1119, 0.4083], ["C", "4e", -0.0018, 0.1286, 0.0469], ["C", "4e", 0.0721, 0.5529, 0.0378], ["C", "4e", 0.1503, 0.5283, 0.4088], ["P", "4e", 0.4687, 0.6543, 0.7703], ["O", "4e", 0.0146, 0.1174, 0.382], ["O", "4e", 0.2677, 0.5655, 0.0098], ["O", "4e", 0.3827, 0.1851, 0.6009], ["O", "4e", 0.4148, 0.513, 0.7509], ["O", "4e", 0.4368, 0.2059, 0.8487]], "relaxed_in": "r²SCAN+rVV10", "starting_structure": "a measured one from the Crystallography Open Database"}, "values": {"filled_shells": {"N 2p": {"electrons_per_atom": 3.1, "centre_eV": -8.33, "lower_mark_eV": -10.5, "upper_mark_eV": -4.7}, "H 1s": {"electrons_per_atom": 0.6, "centre_eV": -6.79, "lower_mark_eV": -10.2, "upper_mark_eV": -3.4}, "Mn 3d": {"electrons_per_atom": 5.2, "centre_eV": -1.59, "lower_mark_eV": -4.8, "upper_mark_eV": -0.1}, "C 2p": {"electrons_per_atom": 2.3, "centre_eV": -6.87, "lower_mark_eV": -9.3, "upper_mark_eV": -4.7}, "P 3p": {"electrons_per_atom": 1.4, "centre_eV": -6.95, "lower_mark_eV": -9.0, "upper_mark_eV": -4.7}, "O 2p": {"electrons_per_atom": 4.9, "centre_eV": -4.63, "lower_mark_eV": -8.3, "upper_mark_eV": -2.4}}, "shares_within_0.3_eV_of_the_valence_band_top_percent": {"Mn 3d": 67, "O 2p": 27, "C 2p": 1, "P 3p": 1, "the rest": 5}, "shares_within_0.3_eV_of_the_conduction_band_bottom_percent": {"C 2p": 45, "O 2p": 45, "Mn 3d": 5, "the rest": 5}, "shares_of_the_highest_filled_state_percent": {"Mn 3d": 65, "O 2p": 28, "C 2p": 1, "P 3p": 1, "the rest": 5}, "shares_of_the_lowest_empty_state_percent": {"C 2p": 44, "O 2p": 42, "Mn 3d": 8, "H 1s": 1, "the rest": 5}}, "ground_state": {"method": "r²SCAN+rVV10", "program": "our DFT code", "energy_above_hull_meV_per_atom": 157, "magnetic_order": "antiferromagnetic"}, "notes_on_the_results": {"notes": ["What a shell has below the lowest energy that is counted, as in the 2s bands of N, O and F, is left out, so its count can be short. That limit may run through a band here, so the marks and centres of N 2p and H 1s may depend on it."]}, "run_times": {"this_property": ["Our DFT code, r²SCAN+rVV10 single point with density of states (72 atoms, 45 k-points, 360-point k-mesh for the density of states, spin-polarised): 11 min on 16 vCPUs (AMD EPYC)."]}}